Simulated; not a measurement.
{"formula": "Sc6Sn2CO", "space_group": "Fm-3m", "property": "Mössbauer parameters", "of": {"nucleus": "119Sn"}, "method": {"name": "r²SCAN", "program": "dft", "known_error": "In our tests its isomer shifts missed 27 measured ones by 0.12 mm/s on average, and its splittings were typically a quarter off, and too large for tin(II)."}, "notes": ["The parameters are for atoms at rest. Velocities are for the γ ray of 23.87 keV.", "The isomer shift is against CaSnO₃ or SnO₂, from the density at the nucleus by a straight line that is fitted to the measured shifts of 27 sites. How well it ranks similar crystals hasn't been tested.", "The values leave out spin–orbit coupling."], "values": {"sites": {"Sn": {"isomer_shift_mm_per_s": 1.57, "quadrupole_splitting_mm_per_s": 0}}}, "structure": {"cell": {"a": 8.955}, "sites": [["Sc", "24e", 0.2481, 0, 0], ["Sn", "8c", 0.25, 0.25, 0.25], ["C", "4a", 0, 0, 0], ["O", "4b", 0.5, 0.5, 0.5]], "relaxed_in": "r²SCAN", "starting_structure": "a calculated one from the Alexandria database"}, "ground_state": {"method": "r²SCAN", "program": "dft", "energy_above_hull_meV_per_atom": 17, "magnetic_order": "none"}, "notes_on_the_results": {"notes": ["By Löwdin's projections, Sn's valence shell holds 1.39 s and 3.50 p electrons. These counts move charge from anions to cations, so they compare only between sites with like neighbours, and to about 0.03 electron. In a few test crystals an s electron was worth about +3.6 mm/s of shift, and a p electron −0.4."]}, "run_times": {"this_property": ["r²SCAN single point with electric field gradients, 2 runs (10 atoms): 11 s (1,024 k-points) and 20 s (13×13×13 k-mesh) on 4 vCPUs (AMD EPYC).", "r²SCAN single point (10 atoms, 8×8×8 k-mesh): 10 s on 4 vCPUs (AMD EPYC).", "Together these used 2.7 vCPU-minutes."]}}